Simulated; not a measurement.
{"formula": "HoErO2(CN2)", "space_group": "P3m1", "property": "effective masses", "method": {"name": "r²SCAN without spin–orbit coupling or phonons, as the bare bands' conductivity masses, averaged over each edge's carriers at 300 K", "program": "Our DFT code and BoltzTraP2 26.3.1", "known_error": "We have no test with 4f electrons in the core, and in our tests against HSE06 with spin–orbit coupling, r²SCAN's mean masses were 8% off for the electrons of 12 semiconductors and 13% off for the holes of nine, which were mostly too light."}, "notes": ["A carrier's mass is the harmonic mean over directions.", "The distance to the next band is the least at one k-point, among the states within 0.1 eV of the edge.", "Real 4f levels, which are left out, can lie within the gap, and then take the place of a band edge.", "The remaining notes are on the crystal's structure and ground state.", "Ho and Er are calculated as trivalent, with their 4f electrons held in the core, so those moments and levels are left out. Their PAW files are pslibrary's, regenerated with an added f projector that was set by agreement with VASP.", "The gap in r²SCAN is usually too narrow, but the 4f levels that are left out, above all Pr's and Tb's, can really lie inside a wide gap, and make the real one narrower still."], "values": {"electron_mass_mₑ": 0.71, "electron_masses_by_direction_mₑ": {"in the ab plane": 0.59, "along c": 1.2}, "electron_density_of_states_mass_mₑ": 0.72, "effective_density_of_conduction_states_at_300_K_per_cm3": 1.5e+19, "conduction_bottom_at": "Γ", "distance_to_the_next_conduction_band_eV": 1.21, "hole_mass_mₑ": 2.9, "hole_masses_by_direction_mₑ": {"in the ab plane": 2.6, "along c": 3.6}, "hole_density_of_states_mass_mₑ": 7.9, "effective_density_of_valence_states_at_300_K_per_cm3": 5.6e+20, "valence_top_at": "Γ", "distance_to_the_next_valence_band_eV": 0.0}, "structure": {"cell": {"a": 3.668, "c": 8.12}, "sites": [["Ho", "1a", 0, 0, 0], ["Er", "1b", "1/3", "2/3", 0.3529], ["C", "1c", "2/3", "1/3", 0.6759], ["O", "1a", 0, 0, 0.28], ["O", "1b", "1/3", "2/3", 0.075], ["N", "1c", "2/3", "1/3", 0.5249], ["N", "1c", "2/3", "1/3", 0.827]], "relaxed_in": "r²SCAN", "starting_structure": "a calculated one from the Open Quantum Materials Database"}, "ground_state": {"method": "r²SCAN", "program": "our DFT code", "energy_above_hull_meV_per_atom": 0, "magnetic_order_without_4f_moments": "none"}, "run_times": {"this_property": ["Our DFT code, r²SCAN single point with band energies, 6 runs (7 atoms, 108 k-points): from 5 s (bands at 1 k-point) to 17 s (bands at 320 k-points) on 4 vCPUs (Intel Xeon), summing to 69 s.", "BoltzTraP2, band interpolation and Boltzmann transport (7 atoms, 3 bands, 560 irreducible k-points): 9 s on 4 vCPUs (AMD EPYC).", "Together these used 5.2 vCPU-minutes."]}}